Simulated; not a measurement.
{"formula": "ZnWO4", "space_group": "P2/c", "property": "the elastic constants, and the bulk, shear and Young's moduli", "method": {"name": "small strains, starting from the crystal as relaxed in revPBE+D3", "program": "our DFT code", "run_in": "revPBE+D3", "as_run": ["Our DFT code strained the relaxed crystal, in revPBE+D3."], "in_general": "The cell is strained slightly along each independent direction, its atoms are relaxed, and the elastic constants are read from the stresses, in the ground state's own method and magnetic order. The moduli are Hill's means for a dense polycrystal at 0 K. They say how a perfect crystal gives at first, and nothing of when it yields or breaks. Our DFT code, VASP or ABINIT gives the forces and stresses, and our own scripts fit the constants to them. Outside our DFT code they also relax the atoms, and they correct VASP's stress for its cutoff."}, "notes": ["Our DFT code strained the relaxed crystal, in revPBE+D3."], "values": {"bulk_modulus_in_GPa": 142, "shear_modulus_in_GPa": 50, "Young's_modulus_in_GPa": 135}, "structure": {"cell": {"a": 4.7, "b": 5.773, "c": 4.943, "beta": 90.63}, "sites": [["Zn", "2e", 0, 0.1811, 0.25], ["W", "2f", 0.5, 0.6821, 0.25], ["O", "4g", 0.2449, 0.124, 0.597], ["O", "4g", 0.2823, 0.395, 0.0627]], "relaxed_in": "revPBE+D3", "starting_structure": "a measured one from the Crystallography Open Database"}, "notes_on_the_results": {"notes": ["Elastic constants in GPa (atoms relaxed under strains of about 1%, x along a and y in the plane of a and b): C₁₁ = 217, C₁₂ = 96.9, C₁₃ = 110, C₂₂ = 190, C₂₃ = 107, C₃₃ = 272, C₄₄ = 62.6, C₅₅ = 65.8, C₆₆ = 23.0, C₁₅ = 12.9, C₂₅ = 10.9, C₃₅ = 7.1, C₄₆ = −3.8.", "A polycrystal, by Hill's mean: bulk modulus 142 GPa, shear modulus 50.1 GPa, Young's modulus 135 GPa, Poisson's ratio 0.34."]}, "run_times": {"this_calculation": ["Our DFT code, revPBE+D3 relaxation in a fixed cell for the elastic constants, 5 runs (12 atoms, 150 k-points): from 10 s (2 steps) to 68 s (6 steps) on 4 vCPUs, summing to 2.7 min.", "Our DFT code, revPBE+D3 relaxation in a fixed cell for the elastic constants, 4 runs (12 atoms, 150 k-points): from 14 s to 24 s (both of those: 7 steps) on 16 vCPUs, summing to 80 s.", "Together these used 32 vCPU-minutes."]}}